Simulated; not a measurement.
{"series": "The ions of RhClₙ(OH), in the gas", "what_changes": "the number of Cl ligands, n", "about": "These values are gathered from the members' own records, and the series may have further members that aren't given here. A pair of members is compared in the methods that have both. The methods disagree on it if two put it in opposite orders, each by more than any stated margin, and it's otherwise too close to tell if one is within that margin. Signs are counted likewise. A percentage is null where the mean size is within the margin. Agreement between methods doesn't show that they're right.", "quantities": [{"quantity": "the vertical ionisation energy, in eV", "methods_and_checks": ["Single points in PySCF, in a triple-zeta basis with diffuse functions (quadruple zeta for CCSD(T)), on ωB97X-D3(BJ) structures, with a shared spin–orbit shift and, unless the value is vertical, zero-point energy. A member may never have been made. The check that follows covers only the members that are marked as within it. On 24 measured vertical ionisation energies of transition metals' compounds (d⁰ and d¹⁰ halides and oxides, metallocenes and two carbonyls), ωB97M-V is off by a mean of 0.22 eV (2.3%), which passes the limit of 5% that was set beforehand, as do its trends."], "members": [{"member": "Rh(OH)", "ωB97M-V": 8.46, "PBE0-D3(BJ)": 8.31, "r²SCAN-D4": 8.24, "B2GP-PLYP-D3(BJ)": 8.51, "CCSD(T)": 8.41}, {"member": "RhCl(OH)", "ωB97M-V": 10.04, "PBE0-D3(BJ)": 9.69, "r²SCAN-D4": 9.35, "B2GP-PLYP-D3(BJ)": 9.93, "CCSD(T)": 9.88}, {"member": "RhCl2(OH)", "note": "The methods disagree on the spin of RhCl2(OH): the triplet is lower in r²SCAN-D4, by up to 0.03 eV. The relaxed RhCl2(OH) is taken as the singlet in every method. In the reference determinant of B2GP-PLYP-D3(BJ), RhCl2(OH)⁺ at the neutral's structure is a mixture of spins (⟨S²⟩ is 0.91, against 0.75 for a pure doublet), which makes B2GP-PLYP-D3(BJ) less sure.", "ωB97M-V": 10.02, "PBE0-D3(BJ)": 9.72, "r²SCAN-D4": 9.38, "B2GP-PLYP-D3(BJ)": 9.74, "CCSD(T)": 9.77}], "agreement": {"margin": 0.05, "all methods": {"on_each_member's_sign": {"agree": 3, "disagree": 0}, "on_each_pair's_order": {"agree": 2, "disagree": 0, "too_close_to_tell": 1}}, "PBE0-D3(BJ) against ωB97M-V": {"on_each_member's_sign": {"agree": 3, "disagree": 0}, "on_each_pair's_order": {"agree": 2, "disagree": 0, "too_close_to_tell": 1}, "mean_difference": -0.267, "mean_absolute_difference_as_percent_of_the_mean_size": 2.8, "mean_absolute_difference_in_changes_between_members_as_percent_of_their_mean_size": 12.7}, "r²SCAN-D4 against ωB97M-V": {"on_each_member's_sign": {"agree": 3, "disagree": 0}, "on_each_pair's_order": {"agree": 2, "disagree": 0, "too_close_to_tell": 1}, "mean_difference": -0.517, "mean_absolute_difference_as_percent_of_the_mean_size": 5.4, "mean_absolute_difference_in_changes_between_members_as_percent_of_their_mean_size": 29.7}, "B2GP-PLYP-D3(BJ) against ωB97M-V": {"on_each_member's_sign": {"agree": 3, "disagree": 0}, "on_each_pair's_order": {"agree": 2, "disagree": 0, "too_close_to_tell": 1}, "mean_difference": -0.113, "mean_absolute_difference_as_percent_of_the_mean_size": 1.5, "mean_absolute_difference_in_changes_between_members_as_percent_of_their_mean_size": 20.9}, "CCSD(T) against ωB97M-V": {"on_each_member's_sign": {"agree": 3, "disagree": 0}, "on_each_pair's_order": {"agree": 2, "disagree": 0, "too_close_to_tell": 1}, "mean_difference": -0.153, "mean_absolute_difference_as_percent_of_the_mean_size": 1.6, "mean_absolute_difference_in_changes_between_members_as_percent_of_their_mean_size": 12.7}}}, {"quantity": "the adiabatic ionisation energy, in eV", "methods_and_checks": ["Single points in PySCF, in a triple-zeta basis with diffuse functions (quadruple zeta for CCSD(T)), on ωB97X-D3(BJ) structures, with a shared spin–orbit shift and, unless the value is vertical, zero-point energy. A member may never have been made. Each ion has the lowest form that any start reached. Other isomers weren't searched for, and may lie lower. The check that follows covers only the members that are marked as within it. On 23 measured adiabatic ionisation energies of transition metals' compounds (small oxides, carbonyls, Cp compounds and three monofluorides), ωB97M-V is off by a mean of 0.22 eV (2.9%), which passes the limit of 5% that was set beforehand, as do its trends."], "members": [{"member": "Rh(OH)", "note": "The doublet of Rh(OH)⁺ lies too close to its quartet to be sure of its spin.", "ωB97M-V": 8.42, "PBE0-D3(BJ)": 8.28, "r²SCAN-D4": 8.22, "B2GP-PLYP-D3(BJ)": 8.39, "CCSD(T)": 8.37}, {"member": "RhCl(OH)", "ωB97M-V": 9.8, "PBE0-D3(BJ)": 9.64, "r²SCAN-D4": 9.37, "B2GP-PLYP-D3(BJ)": 9.58, "CCSD(T)": 9.66}, {"member": "RhCl2(OH)", "note": "The methods disagree on the spin of RhCl2(OH): the triplet is lower in r²SCAN-D4, by up to 0.03 eV. The relaxed RhCl2(OH) is taken as the singlet in every method.", "ωB97M-V": 9.94, "PBE0-D3(BJ)": 9.67, "r²SCAN-D4": 9.4, "B2GP-PLYP-D3(BJ)": 9.59, "CCSD(T)": 9.77}], "agreement": {"margin": 0.05, "all methods": {"on_each_member's_sign": {"agree": 3, "disagree": 0}, "on_each_pair's_order": {"agree": 2, "disagree": 0, "too_close_to_tell": 1}}, "PBE0-D3(BJ) against ωB97M-V": {"on_each_member's_sign": {"agree": 3, "disagree": 0}, "on_each_pair's_order": {"agree": 2, "disagree": 0, "too_close_to_tell": 1}, "mean_difference": -0.19, "mean_absolute_difference_as_percent_of_the_mean_size": 2.0, "mean_absolute_difference_in_changes_between_members_as_percent_of_their_mean_size": 8.6}, "r²SCAN-D4 against ωB97M-V": {"on_each_member's_sign": {"agree": 3, "disagree": 0}, "on_each_pair's_order": {"agree": 2, "disagree": 0, "too_close_to_tell": 1}, "mean_difference": -0.39, "mean_absolute_difference_as_percent_of_the_mean_size": 4.2, "mean_absolute_difference_in_changes_between_members_as_percent_of_their_mean_size": 22.4}, "B2GP-PLYP-D3(BJ) against ωB97M-V": {"on_each_member's_sign": {"agree": 3, "disagree": 0}, "on_each_pair's_order": {"agree": 2, "disagree": 0, "too_close_to_tell": 1}, "mean_difference": -0.2, "mean_absolute_difference_as_percent_of_the_mean_size": 2.1, "mean_absolute_difference_in_changes_between_members_as_percent_of_their_mean_size": 21.1}, "CCSD(T) against ωB97M-V": {"on_each_member's_sign": {"agree": 3, "disagree": 0}, "on_each_pair's_order": {"agree": 3, "disagree": 0}, "mean_difference": -0.12, "mean_absolute_difference_as_percent_of_the_mean_size": 1.3, "mean_absolute_difference_in_changes_between_members_as_percent_of_their_mean_size": 7.9}}}, {"quantity": "the adiabatic electron affinity, in eV", "methods_and_checks": ["Single points in PySCF, in a triple-zeta basis with diffuse functions (quadruple zeta for CCSD(T)), on ωB97X-D3(BJ) structures, with a shared spin–orbit shift and, unless the value is vertical, zero-point energy. A member may never have been made. Each ion has the lowest form that any start reached. Other isomers weren't searched for, and may lie lower. The check that follows covers only the members that are marked as within it. On 36 measured adiabatic electron affinities of transition metals' compounds (mostly oxides and carbonyls, with only two halides), ωB97M-V is off by a mean of 0.20 eV (9.8%), which passes the limit of 12% that was set beforehand, as do its trends."], "members": [{"member": "Rh(OH)", "note": "The methods disagree on the spin of Rh(OH)⁻: the quartet is lower in B2GP-PLYP-D3(BJ), by up to 0.02 eV. The relaxed Rh(OH)⁻ is taken as the doublet in every method. In ωB97M-V, Rh(OH)⁻ is a mixture of spins (⟨S²⟩ is 1.22, against 0.75 for a pure doublet), and no energy is corrected for that.", "ωB97M-V": 0.93, "PBE0-D3(BJ)": 0.99, "r²SCAN-D4": 1.13, "B2GP-PLYP-D3(BJ)": 0.96, "CCSD(T)": 1.12}, {"member": "RhCl(OH)", "ωB97M-V": 2.62, "PBE0-D3(BJ)": 2.48, "r²SCAN-D4": 2.54, "B2GP-PLYP-D3(BJ)": 2.68, "CCSD(T)": 2.71}, {"member": "RhCl2(OH)", "note": "The methods disagree on the spin of RhCl2(OH): the triplet is lower in r²SCAN-D4, by up to 0.03 eV. The relaxed RhCl2(OH) is taken as the singlet in every method.", "ωB97M-V": 3.71, "PBE0-D3(BJ)": 3.51, "r²SCAN-D4": 3.34, "B2GP-PLYP-D3(BJ)": 3.43, "CCSD(T)": 3.57}], "agreement": {"margin": 0.05, "all methods": {"on_each_member's_sign": {"agree": 3, "disagree": 0}, "on_each_pair's_order": {"agree": 3, "disagree": 0}}, "PBE0-D3(BJ) against ωB97M-V": {"on_each_member's_sign": {"agree": 3, "disagree": 0}, "on_each_pair's_order": {"agree": 3, "disagree": 0}, "mean_difference": -0.0933, "mean_absolute_difference_as_percent_of_the_mean_size": 5.5, "mean_absolute_difference_in_changes_between_members_as_percent_of_their_mean_size": 9.4}, "r²SCAN-D4 against ωB97M-V": {"on_each_member's_sign": {"agree": 3, "disagree": 0}, "on_each_pair's_order": {"agree": 3, "disagree": 0}, "mean_difference": -0.0833, "mean_absolute_difference_as_percent_of_the_mean_size": 9.0, "mean_absolute_difference_in_changes_between_members_as_percent_of_their_mean_size": 20.5}, "B2GP-PLYP-D3(BJ) against ωB97M-V": {"on_each_member's_sign": {"agree": 3, "disagree": 0}, "on_each_pair's_order": {"agree": 3, "disagree": 0}, "mean_difference": -0.0633, "mean_absolute_difference_as_percent_of_the_mean_size": 5.1, "mean_absolute_difference_in_changes_between_members_as_percent_of_their_mean_size": 12.2}, "CCSD(T) against ωB97M-V": {"on_each_member's_sign": {"agree": 3, "disagree": 0}, "on_each_pair's_order": {"agree": 3, "disagree": 0}, "mean_difference": 0.0467, "mean_absolute_difference_as_percent_of_the_mean_size": 5.8, "mean_absolute_difference_in_changes_between_members_as_percent_of_their_mean_size": 11.9}}}, {"quantity": "the peak of the total cross section for ionisation by electrons, in Å²", "methods_and_checks": ["The binary-encounter-Bethe (BEB) model, on PySCF's Hartree–Fock orbitals with its threshold moved to DFT's ionisation energy, or on G₀W₀'s levels from ωB97X-D3(BJ). Both have core potentials beyond Ne. On 1 measured peak cross section of a transition metal's compound, BEB on Hartree–Fock's levels is off by 0.30 Å² (2.0%), but that is too few to judge."], "members": [{"member": "Rh(OH)", "BEB on Hartree–Fock's levels": 7.98, "BEB on G₀W₀'s levels": 9.91}, {"member": "RhCl(OH)", "BEB on Hartree–Fock's levels": 9.5, "BEB on G₀W₀'s levels": 11.4}, {"member": "RhCl2(OH)", "note": "The methods disagree on the spin of RhCl2(OH): the triplet is lower in r²SCAN-D4, by up to 0.03 eV. The relaxed RhCl2(OH) is taken as the singlet in every method.", "BEB on Hartree–Fock's levels": 12.1, "BEB on G₀W₀'s levels": 14.5}], "agreement": {"BEB on G₀W₀'s levels against BEB on Hartree–Fock's levels": {"on_each_member's_sign": {"agree": 3, "disagree": 0}, "on_each_pair's_order": {"agree": 3, "disagree": 0}, "mean_difference": 2.08, "mean_absolute_difference_as_percent_of_the_mean_size": 21.1, "mean_absolute_difference_in_changes_between_members_as_percent_of_their_mean_size": 12.1}}}, {"quantity": "the mean static electronic polarisability, in Å³", "methods_and_checks": ["ωB97M-V without its VV10 term, in PySCF, with all electrons in x2c-TZVPPall and diffuse functions. The polarisability is the electronic part alone, from the dipole in small static fields. The check that follows covers only the members that are marked as within it. On 16 measured polarisabilities (of hydrides, halides, three metallocenes and OsO4), ωB97M-V is off by a mean of 0.31 Å³ (3.6%), which passes the limit of 6% that was set beforehand, as do its trends."], "members": [{"member": "Rh(OH)", "ωB97M-V": 5.57}, {"member": "RhCl(OH)", "ωB97M-V": 8.26}, {"member": "RhCl2(OH)", "note": "The methods disagree on the spin of RhCl2(OH): the triplet is lower in r²SCAN-D4, by up to 0.03 eV. The relaxed RhCl2(OH) is taken as the singlet in every method.", "ωB97M-V": 10.9}]}]}